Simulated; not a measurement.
{"formula": "Rb2AgMg2F7", "space_group": "I4/mmm", "property": "effective masses", "method": {"name": "r²SCAN without spin–orbit coupling or phonons, as the bare bands' conductivity masses, averaged over each edge's carriers at 300 K", "program": "The DFT code and BoltzTraP2 26.3.1", "known_error": "We have no test on bands as narrow as its holes', whose masses depend strongly on the functional, and whose real carriers often hop as small polarons, while in our tests the electrons' masses of 12 semiconductors were 8% off HSE06's."}, "notes": ["A carrier's mass is the harmonic mean over directions.", "The distance to the next band is the least at one k-point, among the states within 0.1 eV of the edge.", "Values are capped at 50 mₑ. A heavier mass is only rough, and the interpolation's noise can make it far too light.", "Coordinates of k are in the reciprocal axes of the conventional cell.", "The remaining notes are on the crystal's structure and ground state.", "r²SCAN puts Cu's and Ag's filled d levels too high, so such a compound's gap is typically 1 to 2 eV too narrow, and can close."], "values": {"electron_mass_mₑ": 0.81, "electron_masses_by_direction_mₑ": {"in the ab plane": 0.65, "along c": 1.6}, "electron_density_of_states_mass_mₑ": 0.82, "effective_density_of_conduction_states_at_300_K_per_cm3": 1.9e+19, "conduction_bottom_at": "Γ", "distance_to_the_next_conduction_band_eV": 2.48, "hole_mass_mₑ": 4.1, "hole_masses_by_direction_mₑ": {"in the ab plane": 2.8, "along c": "over 50"}, "hole_density_of_states_mass_mₑ": 7.4, "effective_density_of_valence_states_at_300_K_per_cm3": 5e+20, "valence_top_at": "zone-boundary point k = (0.5, 0, 0.5)", "distance_to_the_next_valence_band_eV": 0.06}, "structure": {"cell": {"a": 3.991, "c": 21.611}, "sites": [["Rb", "4e", 0, 0, 0.1848], ["Ag", "2a", 0, 0, 0], ["Mg", "4e", 0, 0, 0.4102], ["F", "2b", 0, 0, 0.5], ["F", "4e", 0, 0, 0.3176], ["F", "8g", 0, 0.5, 0.0887]], "relaxed_in": "r²SCAN", "starting_structure": "a calculated one from the Alexandria database"}, "ground_state": {"method": "r²SCAN", "program": "dft", "energy_above_hull_meV_per_atom": 33, "magnetic_order": "none"}, "notes_on_the_results": {"notes": ["Holes, whose edge lies at the zone-boundary point k = (0.5, 0, 0.5): 2.76 mₑ in the ab plane and over 4200 along c, with a harmonic mean of 4.13. Their density-of-states mass, with all bands and valleys, is 7.36 mₑ. At the edge's own wavevector, the next band lies 0.17 eV lower. Among the states within 0.1 eV of the edge, that vertical distance falls to about 0.06 eV."]}, "run_times": {"this_property": ["r²SCAN single point with band energies (12 atoms, 64 k-points, bands at 40 k-points): 10 s on 4 vCPUs (Intel Xeon).", "r²SCAN single point with band energies, 4 runs (12 atoms, 64 k-points): from 10 s (bands at 176 k-points) to 18 s (bands at 320 k-points) on 16 vCPUs (Intel Xeon), summing to 55 s.", "BoltzTraP2, band interpolation and Boltzmann transport (12 atoms, 6 bands, 293 irreducible k-points): 5 s on 4 vCPUs (Intel Xeon).", "Together these used 16 vCPU-minutes."]}}